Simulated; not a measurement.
{"formula": "Y2MnNi2", "space_group": "Immm", "property": "magnetocrystalline anisotropy and orbital moments", "method": {"name": "r²SCAN with spin–orbit coupling, in the projected form, by second variation, summed by tetrahedra", "program": "dft", "known_error": "On 20 ferromagnetic metals in our tests, given their measured structures and orders, it had the measured easy direction for 16 and the anisotropy constant within a factor of two for 10, but another order can reverse its sign. r²SCAN has no unique form for spins that can tilt. On 60 random magnets with small cells, in the DFT code but with smearing, older PAW data and coarser k-meshes, the spin–orbit part in its multicollinear form, which we trust less, differed from the projected form's by a median of 21%, and had the other sign for 6. In the projected form, second variation came within 10% of self-consistent runs for 56 of the 58 of those that had both."}, "notes": ["The anisotropy is for 0 K, and includes the dipolar energy. We haven't tested the orbital moments against measurements.", "The remaining notes are on the crystal's structure and ground state.", "r²SCAN can give a metal moments that are too large, or that the real one lacks, and can choose the wrong order."], "caution": "The crystal's structure or ground state is in some doubt; see the notes after the results.", "structure": {"cell": {"a": 4.141, "b": 5.454, "c": 8.345}, "sites": [["Y", "4i", 0, 0, 0.2974], ["Mn", "2b", 0, 0.5, 0.5], ["Ni", "4g", 0, 0.2675, 0]], "relaxed_in": "r²SCAN", "starting_structure": "a calculated one from the Alexandria database"}, "values": {"anisotropy_constant_MJ_per_m3": 0.3, "anisotropy_energy_meV_per_magnetic_atom": 0.18, "easy_axis": "[0 −0.15 1]", "hard_axis": "a", "direction_is_clear_of_the_k_point_error": true, "orbital_moments_μB": {"spins along [0 −0.15 1]": {"Y": -0.005, "Mn": 0.013, "Ni": 0.026}, "spins along [0 1 0.07]": {"Y": -0.001, "Mn": 0.011, "Ni": 0.023}}}, "ground_state": {"method": "r²SCAN", "program": "dft", "energy_above_hull_meV_per_atom": 8, "magnetic_order": "antiferromagnetic"}, "notes_on_the_results": {"notes": ["In the calculated order, spins are parallel out to 4.14 Å, and opposed in half of the Mn–Mn pairs at 5.40 Å and in all at 5.45 Å. The real crystal's pattern can be another.", "Spin–orbit coupling is added to the collinear state by second variation. In r²SCAN the spin moments within atomic spheres are Y ±0.10, Mn ±3.76, Ni ±0.36 μB. The magnetic atoms are taken to be those of Mn.", "The easiest direction is [0 −0.15 1]. Spins along [0 1 0.07] cost 0.178 meV per magnetic atom more, and along a, the hardest, 0.380. The barrier between the first two is K = 0.302 MJ/m³, to within about 0.008 from the k-points and how they are summed. The order has less symmetry than the crystal, and this is for the domain whose spins are reversed by the shortest step along [1 1 −1] and kept by that along [111].", "In meV per magnetic atom, the energy along [0 1 0.07] less that along [0 −0.15 1] is made of +0.183 from spin–orbit coupling in second variation with smearing, +0.003 from removing the smearing and −0.008 from the dipolar fields between the atoms (without a sample's shape). Half the change in each element's spin–orbit energy is Y +0.095, Mn +0.109, Ni −0.025. That splits what two elements cause together equally between them, and would add up to the first part if second order were exact.", "Orbital moments are means over a site's atoms, projected on orthogonalised (Löwdin) atomic orbitals, in second variation, and positive where parallel to the atom's spin.", "The dipolar part is summed over the spin density of the run without spin–orbit coupling. It leaves out each atom's field on itself, taking an atom to be all the points that lie nearest to it. With touching spheres as the atoms, it would be −0.007 meV per magnetic atom, in place of −0.008.", "In its projected form, r²SCAN sees the spin density only along the direction that is being tested, so a tilt of the spins away from that direction has no exchange field.", "The finest k-mesh has 1,920 points. The directions' energies are summed on it by tetrahedra, which have no smearing but converge more slowly with the k-mesh. The density, the spin and orbital moments and the elements' shares have a Gaussian smearing of 0.1 eV. The PAW data and the cutoff, of 528 eV, are the defaults of the DFT code.", "The remaining notes are on the crystal's structure and ground state.", "In its magnetic order, a distortion strains the crystal by up to 1.9% and shifts atoms by up to 0.01 Å, which is averaged out in the structure that is given."]}, "run_times": {"this_property": ["r²SCAN single point (10 atoms, 240 k-points, spin-polarised): 33 s on 8 vCPUs (Intel Xeon).", "NumPy and SciPy, dipolar sum over the spin density: 5 s on 8 vCPUs (Intel Xeon).", "r²SCAN single point with force-theorem magnetic anisotropy, continued from the converged state (10 atoms, 240 k-points, 1,920-point k-mesh for the non-self-consistent bands, spin-polarised): 8.2 min on 8 vCPUs (Intel Xeon).", "Together these used 71 vCPU-minutes."]}}